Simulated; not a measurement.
{"formula": "Tl3HSe2O8", "space_group": "C2/m", "property": "effective masses", "method": {"name": "r²SCAN without spin–orbit coupling or phonons, as the bare bands' conductivity masses, averaged over each edge's carriers at 300 K", "program": "The DFT code and BoltzTraP2 26.3.1", "known_error": "Without spin–orbit coupling, masses in compounds of Tl, Pb, Bi, Po or At can be far off, and in our tests on two lead chalcogenides were about four times the measured ones or more."}, "notes": ["A carrier's mass is the harmonic mean over directions.", "The distance to the next band is the least at one k-point, among the states within 0.1 eV of the edge.", "Spin–orbit coupling on its heavy atoms can change the masses markedly.", "Coordinates of k are in the reciprocal axes of the conventional cell.", "The remaining notes are on the crystal's structure and ground state.", "The gap in r²SCAN is typically 20 to 30% too narrow, by our tests.", "With spin–orbit coupling a gap in r²SCAN is usually too narrow, so it needn't be nearer the real one than the gap without."], "caution": "Some of these results are doubtful; see the notes after them.", "values": {"electron_mass_mₑ": 1.3, "electron_masses_by_direction_mₑ": {"at 8° from [101]": 0.84, "along b": 1.4, "at 7° from [10−1]": 3.1}, "electron_density_of_states_mass_mₑ": 3.0, "effective_density_of_conduction_states_at_300_K_per_cm3": 1.3e+20, "conduction_bottom_at": "near k = (0.21, 0, −0.45)", "distance_to_the_next_conduction_band_eV": 0.09, "hole_mass_mₑ": 2.7, "hole_masses_by_direction_mₑ": {"at 9° from the normal to the bc plane": 2.3, "along b": 2.6, "at 9° from c": 3.7}, "hole_density_of_states_mass_mₑ": 8.0, "effective_density_of_valence_states_at_300_K_per_cm3": 5.7e+20, "valence_top_at": "zone-boundary point k = (0.5, 0.5, −0.5)", "distance_to_the_next_valence_band_eV": 0.2}, "structure": {"cell": {"a": 10.37, "b": 6.005, "c": 8.202, "beta": 112.78}, "sites": [["Tl", "2a", 0, 0, 0], ["Tl", "4i", 0.1947, 0, 0.6011], ["H", "2b", 0, 0.5, 0], ["Se", "4i", 0.4244, 0, 0.2357], ["O", "4i", 0.2768, 0, 0.2635], ["O", "4i", 0.3877, 0, 0.0144], ["O", "8j", 0.0164, 0.2733, 0.3136]], "relaxed_in": "r²SCAN", "starting_structure": "a calculated one, made by putting other elements into a structure from the Materials Project or the Crystallography Open Database and relaxing it with the learned potential PET-OMat"}, "ground_state": {"method": "r²SCAN", "program": "dft", "energy_above_hull_meV_per_atom": 9, "magnetic_order": "none"}, "notes_on_the_results": {"notes": ["HSE06 puts the conduction bottom near k = (1, 0.28, 0), so the electrons' masses may differ from these.", "HSE06 puts the valence top near k = (1, 0.28, 0), so the holes' masses may differ from these."]}, "run_times": {"this_property": ["r²SCAN single point with band energies, 5 runs (14 atoms, 48 k-points): from 7 s (bands at 69 k-points) to 20 s (bands at 320 k-points) on 16 vCPUs (Intel Xeon), summing to 68 s.", "r²SCAN single point with band energies (14 atoms, 48 k-points, bands at 1 k-point): 9 s on 4 vCPUs (Intel Xeon).", "BoltzTraP2, band interpolation and Boltzmann transport (14 atoms, 5 bands, 593 irreducible k-points): 7 s on 4 vCPUs (Intel Xeon).", "Together these used 19 vCPU-minutes."]}}